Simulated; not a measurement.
{"formula": "Ba2Au2Sb", "space_group": "C2/m", "property": "Mössbauer parameters", "of": {"nucleus": "121Sb"}, "method": {"name": "r²SCAN+rVV10", "program": "dft", "known_error": "In our tests its isomer shifts missed 16 measured ones by 0.5 mm/s on average, and its quadrupole couplings missed 83 measured ones of various elements, three of them Sb's, by 10% in the median."}, "notes": ["The parameters are for atoms at rest. Velocities are for the γ ray of 37.13 keV. The coupling is eQVzz, for the ground level's tabulated quadrupole moment Q of −543 mb (Stone, IAEA, INDC(NDS)-0833, 2021).", "The isomer shift is against InSb, from the density at the nucleus by a straight line that is fitted to the measured shifts of 16 sites. In our tests that line put InSb itself at +0.47 mm/s, and not at zero. How well it ranks similar crystals hasn't been tested.", "Spin–orbit coupling is left out, which can move the gradients at and beside Au and Sb. In our tests it moved some heavy elements' by next to nothing, and Bi's in Bi₂Se₃ by over half."], "structure": {"cell": {"a": 12.198, "b": 4.697, "c": 12.803, "beta": 118.35}, "sites": [["Ba", "4i", 0.0931, 0, 0.3979], ["Ba", "4i", 0.3093, 0, 0.8657], ["Au", "4i", 0.0375, 0, 0.914], ["Au", "4i", 0.3728, 0, 0.3928], ["Sb", "4i", 0.4259, 0, 0.1822]], "relaxed_in": "r²SCAN+rVV10", "starting_structure": "a calculated one from the Alexandria database"}, "values": {"sites": {"Sb": {"isomer_shift_mm_per_s": 0.68, "quadrupole_coupling_mm_per_s": 8.09, "Vzz_1e21_V_per_m2": -18.5, "asymmetry": 0.27, "Vzz_axis": "at 89° to its shortest bond (to Au)"}}}, "ground_state": {"method": "r²SCAN+rVV10", "program": "dft", "energy_above_hull_meV_per_atom": 108, "magnetic_order": "none"}, "notes_on_the_results": {"notes": ["By Löwdin's projections, Sb's valence shell holds 1.57 s and 3.89 p electrons, of which the p orbital along the axis of Vzz holds 1.39 electrons, and the two across it 1.25 each on average. These counts move charge from anions to cations, so they compare only between sites with like neighbours, and to about 0.03 electron. In our tests an imbalance of under 0.2 electron followed the gradient poorly. In a few test crystals an s electron was worth about −19 mm/s of shift, and a p electron +1."]}, "run_times": {"this_property": ["r²SCAN+rVV10 single point with electric field gradients, 2 runs (10 atoms): 44 s (1,512 k-points) and 48 s (588 k-points) on 16 vCPUs.", "r²SCAN+rVV10 single point (10 atoms, 384 k-points): 16 s on 16 vCPUs (AMD EPYC).", "Together these used 29 vCPU-minutes."]}}